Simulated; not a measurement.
{"formula": "Mg2GeS4", "space_group": "Pnma", "property": "point defect", "of": {"defect": "Ge on Mg's site", "site": ["Mg", "4a", 0, 0, 0]}, "method": {"name": "HSE06 supercell at one k-point, with the atoms held where r²SCAN left them after a search in PBEsol, and corrected for its size", "program": "VASP 6.6.1, with our DFT code for the band gap and the permittivities, and pydefect 0.10.1 for the correction", "known_error": "This sort of defect wasn't checked systematically, but donors' levels deeper than 0.1 eV were 0.3 eV from measured ones on average, and anion vacancies' 0.5 eV."}, "notes": ["Charges from +2 to 0 were calculated, in a supercell of 56 atoms whose images lie 9.6 Å apart. There, at one mean-value k-point, away from Γ, VASP relaxed twelve defect structures with PBEsol, and then, with r²SCAN, the best at each charge that the defect held. A relaxation stops, often at its first step in the second functional, once it is predicted to gain under 4 meV more in the first or 8 meV in the second, and that gain is counted. One that runs out of steps may have up to 50 meV left. The size correction (after Kumagai and Oba) uses a static permittivity of 8.8 to 10.0 by axis. Of two sites it is on the one that is lowest at a charge of +2, by 0.25 eV in PBEsol. Its other charges were started only there, and on another site its levels may differ.", "Only the nearest neighbours are listed, so longer bonds may be left out.", "The remaining notes are on the crystal's structure and ground state.", "The gap in r²SCAN is typically 20 to 30% too narrow, by our tests."], "caution": "Some of these results are doubtful; see the notes after them.", "structure": {"cell": {"a": 12.83, "b": 7.463, "c": 6.024}, "sites": [["Mg", "4a", 0, 0, 0], ["Mg", "4c", 0.2307, 0.25, 0.4957], ["Ge", "4c", 0.4107, 0.25, 0.913], ["S", "4c", 0.0685, 0.25, 0.744], ["S", "4c", 0.4075, 0.25, 0.2763], ["S", "8d", 0.167, 0.5179, 0.2492]], "relaxed_in": "r²SCAN", "starting_structure": "a calculated one from the Materials Project"}, "values": {"host_band_gap_eV": 3.5, "stable_charges": [2, 1, 0], "further_charges_may_be_stable": true, "transition_levels": [{"charges": "+2/+1", "above_valence_band_eV": 0.98, "below_conduction_band_eV": 2.51}, {"charges": "+1/0", "above_valence_band_eV": 1.26, "below_conduction_band_eV": 2.24}]}, "ground_state": {"method": "r²SCAN", "program": "our DFT code", "energy_above_hull_meV_per_atom": 0, "magnetic_order": "none"}, "notes_on_the_results": {"notes": ["VASP then ran HSE06 on three of the defect's structures and on the perfect cell, with the atoms held. Those are the states that were stable in r²SCAN or might become so, and the hybrid hasn't tested any other charge. The valence-band top is the perfect cell's highest level, moved by r²SCAN's step from its k-point to the true top, and the gap of 3.5 eV is HSE06's by our DFT code.", "As the Fermi level rises through the gap, the defect's charge goes from +2 to +1, then 0. (+2/+1) lies 0.98 eV above the valence-band top and 2.51 eV below the conduction-band bottom. (+1/0) lies 1.26 eV above the valence-band top and 2.24 eV below the conduction-band bottom. No negative state was found to be stable in the gap.", "Counting from the valence-band top, the study from r²SCAN's energies, in the same gap, has (+2/+1) at 1.00 eV; (+1/0) at 1.37 eV.", "At a charge of +2, it has 6 S at 2.45 to 2.49 Å, where Mg had 6 S at 2.58 to 2.62 Å. At a charge of +1, with one unpaired electron and 32% of the atoms' spin on one Ge, it has 6 S at 2.57 Å, where Mg had 6 S at 2.58 to 2.62 Å. At a charge of 0, it has 6 S at 2.65 to 2.70 Å, where Mg had 6 S at 2.58 to 2.62 Å.", "No run was made at a negative charge, since the search stops where PBEsol shows no level of the defect's own for more electrons, so such a state isn't ruled out.", "HSE06 often makes so wide a gap too narrow, by a few tenths of an eV or, in the widest, by over 2 eV, so levels may lie further from one edge or both than is given, and one just inside the true gap may be missed."]}, "run_times": {"this_property": ["Our DFT code, r²SCAN single point (28 atoms, 18 k-points): 12 s on 4 vCPUs (AMD EPYC).", "Our DFT code, HSE06 single point with band energies (28 atoms, 18 k-points, bands at 1 k-point): 98 s on 32 vCPUs (AMD EPYC).", "Our DFT code, r²SCAN single point with band energies (28 atoms, 32 k-points, bands at 4 k-points): 22 s on 4 vCPUs (AMD EPYC).", "Our DFT code, r²SCAN DFPT Γ-point phonons, permittivity and Born charges with their ground state (28 atoms, 36 k-points, further k-points of its own for the field's response): 2.9 min on 16 vCPUs (AMD EPYC).", "pydefect, finite-size charge corrections, 11 runs: 2 to 3 s each on 4 vCPUs (AMD EPYC), summing to 24 s.", "Its runs, timed or not, include those on the perfect crystal, and the semilocal search for the defect's structures."]}}